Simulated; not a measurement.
{"formula": "CaPt2Si2", "space_group": "P4/nmm", "property": "surface energy and work function", "of": {"face": "(0 0 1)", "terminations": ["half a plane of Ca, with Pt at 1.18 Å beneath it as cut", "half a plane of Ca, with Si at 1.23 Å beneath it as cut"]}, "method": {"name": "r²SCAN on a slab", "program": "dft", "known_error": "In our r²SCAN tests, work functions were 0.2 eV too low on average and up to 0.7 (37 faces of 16 crystals), and five elements' mean surface energies within 21% of measurement; compounds' are untested."}, "notes": ["The surface stress is rough: in our test on one face of a metal, it went from 0.8 to 1.9 N/m with the mesh and the thickness.", "The cut leaves half of one plane on each side, and a face that ends in a whole plane can have very different values.", "The cut breaks 22.9 Ca–Pt (3.18 to 3.28 Å), 22.9 Ca–Si (3.20 to 3.21 Å) and 5.7 Pt–Si (2.41 Å) bonds per nm², for the two new faces together.", "The slab's two sides differ, so its energy and stress are their means, and any pair of numbers is in the order of the terminations.", "The slab is bare and stoichiometric. A learned potential (PET-OMat) chose its cut and starting positions, from which r²SCAN relaxed it, with its middle held. A reconstruction may have been missed, and no other thickness was tried.", "The values leave out spin–orbit coupling."], "structure": {"origin_choice": 2, "cell": {"a": 4.181, "c": 9.94}, "sites": [["Ca", "2c", 0.25, 0.25, 0.2549], ["Pt", "2a", 0.75, 0.25, 0], ["Pt", "2c", 0.25, 0.25, 0.6264], ["Si", "2b", 0.75, 0.25, 0.5], ["Si", "2c", 0.25, 0.25, 0.8686]], "relaxed_in": "r²SCAN", "starting_structure": "a calculated one from the Open Quantum Materials Database", "slab": {"atoms": 40, "thickness_A": 19.9, "surface_cell": {"a": 5.91, "b": 5.91, "gamma": 90.0}}}, "values": {"mean_surface_energy_J_per_m2": 1.39, "work_function_eV": [2.51, 2.08], "mean_tensile_surface_stress_averaged_over_directions_N_per_m": -0.3, "outer_atoms_move_out_from_slab_middle_A": [{"Ca": -0.22}, {"Ca": -0.32}]}, "ground_state": {"method": "r²SCAN", "program": "dft", "energy_above_hull_meV_per_atom": 0, "magnetic_order": "none"}, "notes_on_the_results": {"notes": ["Another cut of this face gives 1.32 J/m², as the mean of its two sides."]}, "run_times": {"this_property": ["The learned potential PET-OMat, first guess at the structure, which DFT may not use (10 atoms): 9 s on 4 vCPUs (Intel Xeon).", "The learned potential PET-OMat, screening and relaxations of candidate slabs, 3 runs (at most 112 atoms): from 42 s (1 face) to 4.0 min (13 faces) on 16 vCPUs, summing to 5.5 min.", "r²SCAN relaxation in a fixed cell, 5 runs (cell with vacuum): from 24 s (30 atoms, 36 k-points, 6 steps) to 45 s (30 atoms, 36 k-points, 5 steps) on 16 vCPUs, summing to 3.0 min.", "r²SCAN single point, 9 runs: from 8 s (10 atoms, 1,183 k-points) to 72 s (30 atoms, 78 k-points, cell with vacuum) on 16 vCPUs, summing to 4.3 min.", "Together these used 3.4 vCPU-hours.", "These runs were for 5 cuts of its faces together."]}}